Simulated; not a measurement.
{"formula": "TlIn3F10", "space_group": "Pmma", "property": "band gap", "method": {"name": "HSE06, without phonons or spin–orbit coupling, but for the values that name the coupling", "program": "dft", "known_error": "In our tests on ten ionic halides to which it gave 4 to 6 eV, HSE06 was 1.1 to 2.6 eV narrower than the measured band gap."}, "notes": ["The change that spin–orbit coupling makes to the gap is from HSE06 made self-consistent with it.", "In our tests on five halides of Tl or Pb, HSE06's gap with the coupling was 0.4 to 1.0 eV narrower than the measured one.", "Coordinates of k are in the reciprocal axes of the conventional cell."], "values": {"band_gap_eV": 5.0, "gap_type": "direct", "valence_top_at": "Γ", "conduction_bottom_at": "Γ", "least_direct_gap_eV": 5.0, "band_gap_with_spin_orbit_eV": 5.0, "least_direct_gap_with_spin_orbit_eV": 5.0}, "structure": {"cell": {"a": 7.984, "b": 7.806, "c": 6.648}, "sites": [["Tl", "2e", 0.25, 0, 0.0098], ["In", "2b", 0, 0.5, 0], ["In", "4h", 0, 0.2302, 0.5], ["F", "2d", 0, 0.5, 0.5], ["F", "2f", 0.25, 0.5, 0.9034], ["F", "4i", 0.0425, 0, 0.3242], ["F", "4k", 0.25, 0.2181, 0.5869], ["F", "8l", 0.0608, 0.3017, 0.1948]], "relaxed_in": "r²SCAN", "starting_structure": "a calculated one from the Materials Cloud three-dimensional crystals database, as copied in the data set Massive Atomic Diversity"}, "ground_state": {"method": "r²SCAN", "program": "dft", "energy_above_hull_meV_per_atom": 0, "band_gap_eV": 4.28, "band_gap_with_spin_orbit_eV": 4.27, "magnetic_order": "none"}, "notes_on_the_results": {"notes": ["The valence bands are as high at the zone-boundary point k = (0, 0.5, 0), to within 0.01 eV."]}, "run_times": {"this_property": ["HSE06 single point with band energies, 2 runs (28 atoms, 3×3×3 k-mesh): 39 s (bands at 7 k-points) and 48 s (bands at 1 k-point) on 16 vCPUs (AMD EPYC).", "HSE06+SOC single point with band energies (28 atoms, 3×3×3 k-mesh, bands at 1 k-point): 5.1 min on 32 vCPUs (Intel Xeon).", "Together these used 3.1 vCPU-hours."]}}